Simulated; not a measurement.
{"formula": "Nb2AlC", "space_group": "P6_3/mmc", "property": "electric field gradients and quadrupole couplings", "method": {"name": "r²SCAN", "program": "dft", "known_error": "In our tests on 74 crystals, 83 quadrupole couplings of various elements lay typically 10% from the measured ones, and within 25% four times in five, though small ones can be far off."}, "notes": ["The gradients are for atoms at rest. Vzz is the tensor's principal value of largest size. A coupling is the size of eQVzz/h, for the isotope's tabulated quadrupole moment Q (Stone, IAEA, INDC(NDS)-0833, 2021)."], "caution": "Some of these results are doubtful; see the notes after them.", "structure": {"cell": {"a": 3.104, "c": 13.956}, "sites": [["Nb", "4f", "1/3", "2/3", 0.5894], ["Al", "2c", "1/3", "2/3", 0.25], ["C", "2a", 0, 0, 0]], "relaxed_in": "r²SCAN", "starting_structure": "a calculated one from the Materials Project"}, "values": {"sites": {"Nb": {"Vzz_1e21_V_per_m2": 4.49, "asymmetry": 0.0, "isotope": "93Nb", "quadrupole_coupling_size_MHz": 34.7, "highest_NQR_line_MHz": 5.79}, "Al": {"Vzz_1e21_V_per_m2": -4.11, "asymmetry": 0.0, "Vzz_axis": "along c", "isotope": "27Al", "quadrupole_coupling_size_MHz": 14.6, "highest_NQR_line_MHz": 4.37}, "C": {"Vzz_1e21_V_per_m2": 0.13, "asymmetry": 0.0}}}, "ground_state": {"method": "r²SCAN", "program": "dft", "energy_above_hull_meV_per_atom": 1, "magnetic_order": "none"}, "notes_on_the_results": {"notes": ["By Löwdin's projections, Al's p orbital along the axis of Vzz holds 0.95 electrons, and the two across it 0.66 each on average. These counts move charge from anions to cations, so they compare only between sites with like neighbours, and to about 0.03 electron. They can explain a change of tens of percent in a gradient, but no smaller one.", "At Nb and C, a coarser mesh of k-points may change the gradient by up to a quarter, or by 0.04 × 10²¹ V/m² where it is small."]}, "run_times": {"this_property": ["r²SCAN single point with electric field gradients (8 atoms, 4,056 k-points): 6 s on 16 vCPUs (AMD EPYC).", "r²SCAN single point with electric field gradients (8 atoms, 2,000 k-points): 11 s on 4 vCPUs (AMD EPYC).", "r²SCAN single point (8 atoms, 1,024 k-points): 20 s on 4 vCPUs (Intel Xeon).", "Together these used 3.7 vCPU-minutes."]}}